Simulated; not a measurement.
{"formula": "MgWPd6", "space_group": "P4/mmm", "property": "electric field gradients and quadrupole couplings", "method": {"name": "r²SCAN", "program": "our DFT code", "known_error": "In our tests on 74 crystals, 83 quadrupole couplings of various elements lay typically 10% from the measured ones, and within 25% four times in five, though small ones can be far off."}, "notes": ["The gradients are for atoms at rest. Vzz is the tensor's principal value of largest size. A coupling is the size of eQVzz/h, for the isotope's tabulated quadrupole moment Q (Stone, IAEA, INDC(NDS)-0833, 2021). A site's number counts its element's sites in the structure's order.", "Spin–orbit coupling is left out, which can move the gradients at and beside W. In our tests it moved some heavy elements' by next to nothing, and Bi's in Bi₂Se₃ by over half.", "We haven't compared a gradient at W with measurement, so the known error doesn't cover it."], "caution": "Some of these results are doubtful; see the notes after them.", "values": {"sites": {"Mg": {"Vzz_1e21_V_per_m2": 0.29, "asymmetry": 0.0, "Vzz_axis": "along c", "isotope": "25Mg", "quadrupole_coupling_size_MHz": 1.39, "highest_NQR_line_MHz": 0.417}, "W": {"Vzz_1e21_V_per_m2": 4.1, "asymmetry": 0.0}, "Pd1": {"Vzz_1e21_V_per_m2": -5.66, "asymmetry": 0.0, "isotope": "105Pd", "quadrupole_coupling_size_MHz": 90.4, "highest_NQR_line_MHz": 27.1}, "Pd2": {"Vzz_1e21_V_per_m2": -7.69, "asymmetry": 0.0, "isotope": "105Pd", "quadrupole_coupling_size_MHz": 123, "highest_NQR_line_MHz": 36.8}, "Pd3": {"Vzz_1e21_V_per_m2": -8.39, "asymmetry": 0.31, "isotope": "105Pd", "quadrupole_coupling_size_MHz": 134, "highest_NQR_line_MHz": 39.4}}}, "structure": {"cell": {"a": 3.908, "c": 7.853}, "sites": [["Mg", "1a", 0, 0, 0], ["W", "1b", 0, 0, 0.5], ["Pd", "1c", 0.5, 0.5, 0], ["Pd", "1d", 0.5, 0.5, 0.5], ["Pd", "4i", 0, 0.5, 0.2606]], "relaxed_in": "r²SCAN", "starting_structure": "a calculated one from the Alexandria database"}, "ground_state": {"method": "r²SCAN", "program": "our DFT code", "energy_above_hull_meV_per_atom": 13, "magnetic_order": "none"}, "notes_on_the_results": {"notes": ["The gradient at Pd1, Pd2 and Pd3 is what is left of large parts that cancel. In our repeats of gradients over 0.3 × 10²¹ V/m² that passed our other checks, our DFT code's and VASP's sizes differed by over a quarter at 3 of 36 sites of Pd and 12 of 55 of Pt.", "At W, Pd1, Pd2 and Pd3, a coarser mesh of k-points may change the gradient by up to a quarter, or by 0.04 × 10²¹ V/m² where it is small.", "The remaining notes are on the crystal's structure and ground state.", "The crystal lies 13 meV per atom above another structure of this formula, one built by analogy with a form of MgPd₆Sb, in space group P4/mmm too but with its atoms arranged differently."]}, "run_times": {"this_property": ["Our DFT code, r²SCAN single point with electric field gradients (8 atoms, 3,150 k-points): 17 s on 16 vCPUs (AMD EPYC).", "Our DFT code, r²SCAN single point with electric field gradients (8 atoms, 1,536 k-points): 30 s on 4 vCPUs (AMD EPYC).", "Together these used 6.5 vCPU-minutes."]}}